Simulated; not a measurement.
{"formula": "Nb7S12", "space_group": "C2/m", "property": "magnetic moments under pressure", "method": {"name": "r²SCAN+rVV10, from cells of slightly less and more volume with the shape and atoms relaxed, at 0 K", "program": "dft", "known_error": "In our tests of r²SCAN on three strongly magnetic metals, the net moment's fall with pressure was within 12% of the measured one in two of them, but three times too small in YFe₂, and in 29 crystals whose d ln m/d ln V was 1 or more, another meta-GGA found no magnetic order in half, and typically differed by a factor of two in the rest."}, "notes": ["Those differ slightly, which adds to the error of any difference between the runs, and can by itself fail a check.", "Its molecules, chains or layers are only weakly bound to one another, so the modulus, and any slope per GPa, is rough.", "The remaining notes are on the crystal's structure and ground state.", "r²SCAN+rVV10 can give a metal moments that are too large, or that the real one lacks, and can choose the wrong order."], "caution": "The crystal's structure or ground state is in some doubt; see the notes after the results.", "structure": {"cell": {"a": 5.77, "b": 9.993, "c": 12.564, "beta": 98.79}, "sites": [["Nb", "2a", 0, 0, 0], ["Nb", "4i", 0.0848, 0, 0.255], ["Nb", "8j", 0.0845, 0.3333, 0.2535], ["S", "4i", 0.2082, 0, 0.6215], ["S", "4i", 0.2923, 0, 0.8744], ["S", "8j", 0.209, 0.167, 0.1256], ["S", "8j", 0.2067, 0.3329, 0.6216]], "relaxed_in": "r²SCAN+rVV10", "starting_structure": "a guess, made by putting other elements into another crystal's structure, and relaxing or resizing it with learned potentials"}, "values": {"log_moment_slope_with_log_volume": 2.57, "hydrostatic_bulk_modulus_GPa": 60.0}, "ground_state": {"method": "r²SCAN+rVV10", "program": "dft", "energy_above_hull_meV_per_atom": 18, "magnetic_order": "antiferromagnetic", "kind_of_order_is_decided_in_this_method": false}, "notes_on_the_results": {"notes": ["With 2% less and more volume (steps of 0.02 in ln V), and the shape and atoms relaxed, in the same magnetic order, the pressure changes by +1.35 and −1.05 GPa, which is a bulk modulus of 60.0 GPa. Each 1% of volume changes a by 0.20%, b by 0.20% and c by 0.59%, and the angles too.", "The integral of the spin density's size, which is 0.10 μB per atom, changes by −5.61% when squeezed and by +4.65% when stretched, so d ln m/d ln V is 2.57.", "The remaining notes are on the crystal's structure and ground state.", "The magnetic order is undecided, since the lowest states are too close to rank with confidence."]}, "run_times": {"this_property": ["r²SCAN+rVV10 relaxation in a fixed cell, 8 runs (38 atoms, 144 k-points, spin-polarised): from 1.7 min (2 steps) to 3.5 min (5 steps) on 16 vCPUs (AMD EPYC), summing to 21 min.", "r²SCAN+rVV10 relaxation in a fixed cell (38 atoms, 144 k-points, spin-polarised, 4 steps): 37 min on 16 vCPUs (AMD EPYC).", "Together these used 15 vCPU-hours."]}}